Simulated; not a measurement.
{"formula": "Ba2CaPtO6", "space_group": "Fm-3m", "property": "magnetic ground state among collinear orders", "method": {"name": "r²SCAN", "program": "dft", "known_error": "On oxides and halides that come out as metals without a U in our tests, it told rightly whether a magnet has a net moment or is an antiferromagnet in 25 of 44, and gave moments to 32 of 38 that have no magnetic order. Its competing phases and elements may have used one too. Put on one zero, their energies agreed within 0.13 meV per atom in nine of ten, but about one magnetic run in fifty ended in another state."}, "notes": ["The moments are spins alone, and a site's is that within a sphere whose radius is about 0.4 of its atom's shortest bond.", "The values with spin–orbit coupling rest on a further run, with no atom moved and the spins started along c. All the others leave it out.", "Without a U, r²SCAN can turn an insulating oxide or halide with moments into a metal.", "The magnetic orders were compared without spin–orbit coupling, which is strong on Pt, and can change which is lowest.", "r²SCAN can give a metal moments that are too large, or that the real one lacks, and can choose the wrong order."], "caution": "Some of these results are doubtful; see the notes after them.", "structure": {"cell": {"a": 8.373}, "sites": [["Ba", "8c", 0.25, 0.25, 0.25], ["Ca", "4a", 0, 0, 0], ["Pt", "4b", 0.5, 0.5, 0.5], ["O", "24e", 0.268, 0, 0]], "relaxed_in": "r²SCAN", "starting_structure": "a calculated one from the Open Quantum Materials Database"}, "values": {"magnetic_order": "ferromagnetic", "kind_of_order_is_decided_in_this_method": true, "net_moment_μB_per_formula_unit": 2.0, "magnetisation_T": 0.16, "site_moments_μB": {"Pt": 0.62, "O": 0.17}, "spin_polarisation_at_fermi_level_percent": -100, "whole_band_gap_of_the_insulating_spin_eV": 3.43, "with_spin_orbit": {"sizes_of_spin_moments_μB": {"Pt": 0.5, "O": 0.14}, "net_spin_moment_μB_per_formula_unit": 1.63}, "without_it_on_the_same_k_points": {"sizes_of_spin_moments_μB": {"Pt": 0.62, "O": 0.17}, "net_spin_moment_μB_per_formula_unit": 2.0}, "list_of_orders": [{"order": "parallel spins", "energy_meV_per_magnetic_atom": 0}, {"order": "spins opposed in 1/4 of the Pt–Pt pairs at 5.92 Å", "energy_meV_per_magnetic_atom": 12.6}, {"order": "spins opposed in half of the Pt–Pt pairs at 5.92 Å", "energy_meV_per_magnetic_atom": 38}, {"order": "spins opposed in 2/3 of the Pt–Pt pairs at 5.92 Å", "energy_meV_per_magnetic_atom": 76}]}, "ground_state": {"method": "r²SCAN", "program": "dft", "energy_above_hull_meV_per_atom": 0}, "notes_on_the_results": {"notes": ["By their coarse meshes of k-points, the list's energies can be several meV off.", "The polarisation is averaged over about 0.1 eV, and is negative since it favours the minority spin.", "This is the lowest state found from nine collinear starts. The list's distances and energies, per Pt, are from rougher runs with fewer k-points, on the structure relaxed from parallel spins. With the two compared states relaxed and with the full k-points, the best other state of short period lies 39 meV per Pt higher. An order that turns over less often, as with two layers up and two down, lies closer to parallel spins, at +19.1 meV per Pt with the full k-points, but isn't counted as the best other state. The list leaves out the state without moments, which lies at +186.", "It is a half-metal, with its gap in the majority spin.", "By the formula's charges, its Pt has four 5d electrons, and in an octahedron spin–orbit coupling usually leaves such an ion with no moment (J = 0). So the real crystal may well have no moments on Pt, and no order of them. In our tests K₂OsBr₆ and Ba₂YIrO₆ kept their moments even with the coupling, though both are really non-magnetic (Warzanowski et al., doi:10.1103/PhysRevB.108.125120, 2023; and Hammerath et al., arXiv:1707.06027, 2017)."]}}